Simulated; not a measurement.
{"formula": "BaBiO3", "space_group": "C2/m", "property": "point defect", "of": {"defect": "C on O's site", "site": ["O", "4i", 0.2606, 0, 0.1886]}, "method": {"name": "r²SCAN supercell at one k-point, searched from several starting structures in PBEsol, corrected for its size, and set against HSE06's band edges", "program": "VASP 6.6.1, with our DFT code for the band edges and the permittivity, and pydefect 0.10.1 for the correction", "known_error": "Twenty-four acceptors' levels were 0.26 eV from measured ones on average, and mostly too deep; formation energies were 0.5 eV off for Schottky and Frenkel pairs, nearly all in halides, and a like calculation of neutral oxygen vacancies was 0.8 eV off."}, "notes": ["The band edges are HSE06's, by our DFT code, 0.7 eV apart. Aligned by the mean electrostatic potential, HSE06's valence-band top lies 0.32 eV below r²SCAN's, and its conduction-band bottom 0.09 eV above r²SCAN's, whose gap is 0.28 eV with the supercell's settings. These values leave out spin–orbit coupling, which narrows the ground state's gap by 0.07 eV. Unless it is said below, a deep level stays put while those edges move, so its depth changes by that edge's shift.", "Only the nearest neighbours are listed, so longer bonds may be left out."], "caution": "Some of these results are doubtful; see the notes after them.", "values": {"stable_charges": null, "transition_levels": null, "formation_energy_with_fermi_level_at_valence_band_top_eV": null, "formation_energy_with_fermi_level_in_mid_gap_eV": null}, "structure": {"cell": {"a": 10.641, "b": 6.15, "c": 6.207, "beta": 125.33}, "sites": [["Ba", "4i", 0.2489, 0, 0.7425], ["Bi", "2a", 0, 0, 0], ["Bi", "2d", 0, 0.5, 0.5], ["O", "4i", 0.2606, 0, 0.1886], ["O", "8j", 0.0396, 0.2577, 0.3011]], "relaxed_in": "r²SCAN", "starting_structure": "a measured one from the Crystallography Open Database"}, "ground_state": {"method": "r²SCAN", "program": "our DFT code", "energy_above_hull_meV_per_atom": 0, "magnetic_order": "none"}, "notes_on_the_results": {"notes": ["Charges from +2 to −2 were calculated, in a supercell of 60 atoms whose images lie 10.6 Å apart. There, at one mean-value k-point, away from Γ, VASP relaxed 14 defect structures with PBEsol, and then, with r²SCAN, the best at each charge that the defect held. A relaxation stops, often at its first step in the second functional, once it is predicted to gain under 4 meV more in the first or 8 meV in the second, and that gain is counted. One that runs out of steps may have up to 50 meV left. The size correction (after Kumagai and Oba) uses a static permittivity of 30 to 40 by axis. Of two sites it is on the one that is lowest at a charge of −2, by 0.18 eV in PBEsol. Its other charges were started only there, and on another site its levels may differ.", "The defect's levels aren't settled, since at a charge of +1 and 0 the whole cell rearranged. Started from the same rearrangement, the perfect supercell gains nothing that matters in PBEsol, so the rearrangement is the defect's own, and reaches too far for this cell.", "The study goes on without counting those runs of the defect, so none of the numbers below is settled. As the Fermi level rises through the gap, the defect's charge goes from +2 to +1, then 0. (+2/+1) isn't settled: at a charge of +1, a state that holds its electron may be missing. (+1/0) isn't settled: at a charge of +1, a state that holds its electron may be missing. It isn't known whether the defect can turn negative.", "At a charge of +2, it has 1 O at 1.18 Å and 1 Bi at 2.44 Å, where O had 2 Bi at 2.13 to 2.30 Å, and lies 0.7 Å off the site, and one O atom has moved 1.8 Å towards the defect's site.", "Formation energy, not settled: 7.89 eV with the Fermi level in mid-gap (7.21 eV at the valence-band top and 8.55 eV or less at the conduction-band bottom), under the conditions of growth that favour the defect most, with chemical potentials, counted from the elements at 0 K, of −4.00 eV for C and −1.13 eV for O, in equilibrium with solid Ba₂Bi₂O₅ from the Materials Project, solid BaBi₂O₄ (structure by analogy) and solid BaCO₃ from the Materials Project.", "At a charge of +1 and 0 at least one starting structure didn't settle, or rearranged the whole cell, and is left out. Not every starting structure settled in the search for a distortion that traps an electron at a charge of +2, so a lower state at a charge of +1 may have been missed.", "These further numbers aren't settled. A state at a charge of +1 isn't counted, since a carrier might trap itself more deeply. Another state at a charge of 0 isn't counted, since the whole cell rearranged. If they are counted, then by r²SCAN's own states, at +2, +1, 0, −1 and −2, (+1/0) lies 0.72 eV inside the valence band, (+2/+1) lies 1.62 eV inside the conduction band and the uncounted state at a charge of 0 misses being stable by 0.22 eV.", "The remaining notes are on the crystal's structure and ground state.", "In r²SCAN, a gap as narrow as this crystal's is often half the real one, or less."]}, "run_times": {"this_property": ["Our DFT code, r²SCAN single point, 2 runs (10 atoms): 8 s (60 k-points) and 32 s (6×6×6 k-mesh) on 4 vCPUs (Intel Xeon).", "Our DFT code, HSE06 single point with band energies (10 atoms, 105 k-points, bands at 7 k-points): 82 s on 16 vCPUs (AMD EPYC).", "Our DFT code, r²SCAN single point with band energies (10 atoms, 5×5×5 k-mesh, bands at 4 k-points): 23 s on 4 vCPUs (Intel Xeon).", "Our DFT code, r²SCAN DFPT Γ-point phonons, permittivity and Born charges with their ground state (10 atoms, 5×5×5 k-mesh, 7×7×7 k-mesh for the density and further k-points of its own for the field's response): 50 s on 16 vCPUs (AMD EPYC).", "pydefect, finite-size charge corrections, 15 runs: 2 to 4 s each on 4 vCPUs, summing to 33 s.", "Its runs, timed or not, include those on the perfect crystal, and any on an element, but not those behind its hull of competing phases."]}}